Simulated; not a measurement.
{"formula": "GaP", "space_group": "F-43m", "property": "point defect", "of": {"defect": "Dy on Ga's site"}, "method": {"name": "r²SCAN supercell at one k-point, searched from several starting structures in PBEsol, corrected for its size, and set against HSE06's band edges, with the 4f electrons of Dy held in the core, as many as Dy³⁺ has", "program": "VASP 6.6.1, with our DFT code for the band edges and the permittivity, and pydefect 0.10.1 for the correction", "known_error": "This sort of defect wasn't checked systematically, but donors' levels deeper than 0.1 eV were 0.4 eV from measured ones on average, and anion vacancies' 0.6 eV; any level at which the 4f shell of Dy gains or loses an electron is missing, and so is any charge that needs one; formation energies were 0.5 eV off for Schottky and Frenkel pairs, nearly all in halides, and a like calculation of neutral oxygen vacancies was 0.8 eV off."}, "notes": ["The 4f electrons of Dy are held in the core, so any band edge, level or trapping that they would bring is left out.", "An electron that might trap itself beside it wasn't sought. Only the nearest neighbours are listed, so longer bonds may be left out.", "The remaining notes are on the crystal's structure and ground state.", "The gap in r²SCAN is typically 20 to 30% too narrow, by our tests."], "caution": "Some of these results are doubtful; see the notes after them.", "structure": {"cell": {"a": 5.452}, "sites": [["Ga", "4a", 0, 0, 0], ["P", "4c", 0.25, 0.25, 0.25]], "relaxed_in": "r²SCAN", "starting_structure": "a measured one from the Crystallography Open Database"}, "values": {"host_band_gap_eV": 2.27, "stable_charges": [0], "further_charges_may_be_stable": true, "transition_levels": [], "formation_energy_with_fermi_level_at_valence_band_top_eV": {"0": 2.58}, "formation_energy_with_fermi_level_in_mid_gap_eV": 2.58, "growth_for_these_energies": {"favours_the_defect": "most", "chemical_potentials_from_elements_at_0_K_eV": {"Dy": -3.71, "Ga": -1.01}, "in_equilibrium_with": ["solid DyP from the Materials Project"]}}, "ground_state": {"method": "r²SCAN", "program": "our DFT code", "energy_above_hull_meV_per_atom": 0, "magnetic_order": "none"}, "notes_on_the_results": {"notes": ["Charges from +2 to −2 were calculated, in a supercell of 54 atoms whose images lie 11.6 Å apart. There, at one mean-value k-point, away from Γ, VASP relaxed 16 defect structures with PBEsol, and then, with r²SCAN, the best at each charge that the defect held. A relaxation stops, often at its first step in the second functional, once it is predicted to gain under 4 meV more in the first or 8 meV in the second, and that gain is counted. One that runs out of steps may have up to 50 meV left. The size correction (after Kumagai and Oba) uses a static permittivity of 11.4.", "Aligned by the mean electrostatic potential, HSE06's valence-band top lies 0.25 eV below r²SCAN's, and its conduction-band bottom 0.16 eV above r²SCAN's, whose gap is 1.85 eV with the supercell's settings. Unless it is said below, a deep level stays put while those edges move, so its depth changes by that edge's shift.", "With r²SCAN, VASP also ran the states that are stable or nearly so in a larger supercell, of 128 atoms whose images lie 15.4 Å apart, but at a charge of +1, a carrier that was held in the first cell didn't stay localised there. So they all keep the first cell's energies, of which that state's is less sure than usual.", "At a charge of 0, it has 4 P at 2.59 to 2.67 Å, where Ga had 4 P at 2.36 Å, and lies 0.3 Å off the site. At a charge of +1 the defect has the localised hole. 26% of its orbital is on one Dy, with 39% in all on three P, up to 5.8 Å away. The Dy's 4 bonds to P, of 2.59 to 2.67 Å, lengthen by between 0.01 and 0.05 Å. The Dy moves 0.26 Å relative to those neighbours.", "These further numbers aren't settled. The distortion that traps the hole costs 0.32 eV, so that its light would peak at 1.91 eV.", "At a charge of +1 the hole was trapped only in the first supercell, so it may be shallow, and that charge's energy and levels aren't settled. Whether a charge more positive than 0 is stable isn't known, since that turns on an energy that this method can't give.", "These numbers aren't settled, and are only for information. With the Fermi level at the valence-band top, the formation energy came out at 2.54 eV at a charge of +1. A localised carrier's energy is from an orbital of the distorted cell without it, and moves with its band edge from r²SCAN to HSE06. Counted from the valence-band top, the runs put the level (+1/0) at 0.04 eV.", "With the Fermi level at the valence-band top, the formation energy is 8.22 eV at a charge of −2. By these runs that charge is never stable, and in a larger cell the defect may not keep it."]}, "run_times": {"this_property": ["Our DFT code, r²SCAN single point (2 atoms, 6×6×6 k-mesh): 5 s on 4 vCPUs (Intel Xeon).", "Our DFT code, HSE06 single point with band energies (2 atoms, 6×6×6 k-mesh, bands at 2 k-points): 8 s on 16 vCPUs (AMD EPYC).", "Our DFT code, r²SCAN single point with band energies (2 atoms, 432 k-points, bands at 4 k-points): 2 s on 4 vCPUs (AMD EPYC 9R45).", "Our DFT code, r²SCAN DFPT Γ-point phonons, permittivity and Born charges with their ground state (2 atoms, 7×7×7 k-mesh, 12×12×12 k-mesh for the density and further k-points of its own for the field's response): 9 s on 4 vCPUs (Intel Xeon 6975P-C).", "pydefect, finite-size charge corrections, 23 runs: 1 to 4 s each on 4 vCPUs (AMD EPYC), summing to 53 s.", "Its runs, timed or not, include those on the perfect crystal, and any on an element, but not those behind its hull of competing phases."]}}